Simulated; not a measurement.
{"formula": "AcCo2PaO6", "space_group": "R-3", "property": "band gap", "method": {"name": "HSE06, without phonons or spin–orbit coupling, but for the values that name the coupling", "program": "dft", "known_error": "In our tests on 44 magnetic insulators of 3d metals, HSE06 missed the measured gap, mostly an edge of absorption, by 0.7 eV on average, and was usually too wide."}, "notes": ["The least direct gap is taken within one spin.", "Excitations within a partly filled d shell can absorb light far below this gap.", "That is with the moments along c, and is only an estimate, since a magnet's band edges may be other states in the two methods.", "Coordinates of k are in the reciprocal axes of the conventional cell.", "The remaining notes are on the crystal's structure and ground state.", "Few compounds of Pa have been made, so a missing competing phase is likelier than usual.", "r²SCAN+U can choose the wrong magnetic order, or give one to a crystal that really has none."], "caution": "The crystal's structure or ground state is in some doubt; see the notes after the results.", "structure": {"cell": {"a": 5.501, "c": 17.72}, "sites": [["Co", "6c", 0, 0, 0.1842], ["Ac", "3a", 0, 0, 0], ["Pa", "3b", 0, 0, 0.5], ["O", "18f", 0.0007, 0.3192, 0.1026]], "relaxed_in": "r²SCAN+U (U = 2.3 eV on Co)", "starting_structure": "a calculated one from the Alexandria database"}, "values": {"band_gap_eV": 3.89, "gap_type": "indirect", "valence_top_at": "Γ", "conduction_bottom_at": "zone-boundary point k = (0, 0, 1.5)", "least_direct_gap_eV": 4.04, "least_direct_gap_at": "Γ", "band_gap_with_spin_orbit_eV": 3.77, "sizes_of_the_largest_moments_within_atomic_spheres_μB": {"Co": 2.58}}, "ground_state": {"method": "r²SCAN+U", "program": "dft", "energy_above_hull_meV_per_atom": 134, "band_gap_eV": 2.82, "band_gap_with_spin_orbit_eV": 2.7, "magnetic_order": "ferromagnetic", "kind_of_order_is_decided_in_this_method": false}, "notes_on_the_results": {"notes": ["Both edges belong to the minority spin.", "The gap with spin–orbit coupling is HSE06's, less the 0.12 eV that the coupling takes from the gap in r²SCAN+U on this structure.", "The remaining notes are on the crystal's structure and ground state.", "The magnetic order is undecided, since the lowest states are too close to rank with confidence.", "The gap depends on the order: in r²SCAN+U and on the same k-points, another state, with opposed spins and no net moment, has a gap that is 0.13 eV wider."]}, "run_times": {"this_property": ["HSE06 single point (10 atoms, 4×4×4 k-mesh, spin-polarised): 2.5 min on 16 vCPUs (Intel Xeon)."]}}